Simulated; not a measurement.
{"formula": "SrCuNpSe4", "space_group": "P2_1/m", "property": "band gap", "method": {"name": "HSE06, without phonons or spin–orbit coupling", "program": "dft", "known_error": "In our tests HSE06 left no gap in two magnets that are measured to have one of about 1 eV or more."}, "notes": ["The calculation keeps the crystal's symmetry, so it could miss a gap that needs orbitals or charges to order, or atoms to pair.", "The remaining notes are on the crystal's structure and ground state.", "A partly filled 5f shell has several states in r²SCAN, and a calculation can end in one that is up to 0.1 eV per atom above the lowest, with another gap and another ranking of the magnetic orders.", "The ground state's moments on neptunium are the spins alone, without the orbital moments that spin–orbit coupling brings. The real moments on neptunium, and their order, may be quite different, or they may vanish.", "r²SCAN puts the filled 5f levels of neptunium too high and the empty ones too low, which can close a gap, and then makes its magnetic order unreliable.", "r²SCAN can give a metal moments that are too large, or that the real one lacks, and can choose the wrong order."], "caution": "The crystal's structure or ground state is in some doubt; see the notes after the results.", "values": {"band_gap_eV": 0.0}, "structure": {"cell": {"a": 7.213, "b": 5.771, "c": 8.681, "beta": 106.97}, "sites": [["Sr", "2e", 0.2325, 0.25, 0.435], ["Cu", "2e", 0.7538, 0.25, 0.814], ["Np", "2e", 0.2272, 0.25, 0.9348], ["Se", "2e", 0.9194, 0.25, 0.093], ["Se", "2e", 0.9354, 0.25, 0.6279], ["Se", "4f", 0.4848, 0.5101, 0.7658]], "relaxed_in": "r²SCAN", "starting_structure": "a calculated one from the Alexandria database"}, "ground_state": {"method": "r²SCAN", "program": "dft", "energy_above_hull_meV_per_atom": 21, "band_gap_eV": 0.0, "band_gap_with_spin_orbit_eV": 0.0, "magnetic_order": "ferromagnetic", "kind_of_order_is_decided_in_this_method": false}, "notes_on_the_results": {"notes": ["Neither spin has a gap at the Fermi level in HSE06.", "The remaining notes are on the crystal's structure and ground state.", "The magnetic order is undecided, since an order that lay near or below parallel spins in rougher runs has no final run on this structure.", "A distortion to a lower symmetry strains the crystal by up to 0.3% and shifts atoms by up to 0.03 Å, which is averaged out in the structure that is given."]}, "run_times": {"this_property": ["HSE06 single point with band energies, 2 runs (14 atoms, 48 k-points, bands at 7 k-points, spin-polarised): 56 to 71 min each on 32 vCPUs (Intel Xeon).", "PBEsol+U single point, 3 runs (14 atoms, 8 k-points, spin-polarised): 28 s to 1.7 min each on 4 vCPUs (Intel Xeon), summing to 3.2 min.", "PBEsol+U search for the lowest filling of the orbitals (14 atoms, 8 k-points, spin-polarised, light settings): 99 s on 4 vCPUs (Intel Xeon).", "Together these used 68 vCPU-hours."]}}